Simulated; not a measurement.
{"formula": "Cs4MnAs2S8", "space_group": "P-1", "property": "band gap and magnetic moments under pressure", "method": {"name": "r²SCAN+rVV10, from cells of slightly less and more volume with the shape and atoms relaxed, at 0 K", "program": "dft", "known_error": "In our tests of r²SCAN on nine mostly stiff crystals without moments, the gap's dE/d ln V was on average 1.0 eV from the measured one and its dE/dP 7 meV per GPa, though a soft crystal's error per GPa can be many times that, and those tests say nothing of a magnet's slopes."}, "notes": ["The remaining notes are on the crystal's structure and ground state.", "Without a U, the gap in r²SCAN+rVV10 of a compound with moments on an open d shell can be several times too narrow.", "r²SCAN+rVV10 can choose the wrong magnetic order, or give one to a crystal that really has none."], "caution": "Some of these results are doubtful; see the notes after them.", "values": {"gap_slope_with_pressure_meV_per_GPa": -16.6, "gap_slope_with_log_volume_eV": 0.29, "least_direct_gap_slope_with_log_volume_eV": 0.27, "log_moment_slope_with_log_volume": 0.02, "hydrostatic_bulk_modulus_GPa": 17.4}, "structure": {"cell": {"a": 9.325, "b": 9.421, "c": 11.258, "alpha": 105.17, "beta": 103.27, "gamma": 92.14}, "sites": [["Cs", "2i", 0.0751, 0.4784, 0.2505], ["Cs", "2i", 0.2432, 0.0258, 0.0488], ["Cs", "2i", 0.3826, 0.3158, 0.8775], ["Cs", "2i", 0.401, 0.2596, 0.4886], ["Mn", "2i", 0.1493, 0.8637, 0.5718], ["As", "2i", 0.0461, 0.8886, 0.2741], ["As", "2i", 0.3607, 0.6929, 0.756], ["S", "2i", 0.0074, 0.2561, 0.9143], ["S", "2i", 0.0198, 0.1163, 0.273], ["S", "2i", 0.0961, 0.1649, 0.6098], ["S", "2i", 0.1963, 0.5947, 0.577], ["S", "2i", 0.2655, 0.8683, 0.3837], ["S", "2i", 0.2775, 0.6729, 0.9135], ["S", "2i", 0.3931, 0.9236, 0.7494], ["S", "2i", 0.4345, 0.4097, 0.2363]], "relaxed_in": "r²SCAN+rVV10", "starting_structure": "a measured one from the Crystallography Open Database"}, "ground_state": {"method": "r²SCAN+rVV10", "program": "dft", "energy_above_hull_meV_per_atom": 5, "band_gap_eV": 1.83, "magnetic_order": "antiferromagnetic"}, "notes_on_the_results": {"notes": ["With 2% less and more volume (steps of 0.02 in ln V), and the shape and atoms relaxed, in the same magnetic order, the pressure changes by +0.37 and −0.33 GPa, which is a bulk modulus of 17.4 GPa. Each 1% of volume changes a by 0.31%, b by 0.35% and c by 0.40%, and the angles too.", "The r²SCAN+rVV10 gap changes by −6 meV when squeezed and by +6 meV when stretched, so dE/d ln V is 0.29 eV and dE/dP is −16.6 meV per GPa.", "The gap stays direct, so the least direct gap has nearly the same slope.", "The integral of the spin density's size, which is 0.33 μB per atom, changes by −0.03% when squeezed and by +0.03% when stretched, so d ln m/d ln V is 0.02.", "A slope of under 1 eV in the volume is within the method's error, so even its sign is unsure."]}, "run_times": {"this_property": ["r²SCAN+rVV10 relaxation in a fixed cell, 11 runs (60 atoms, 24 k-points, spin-polarised): from 2.6 min (1 step) to 9.1 min (6 steps) on 16 vCPUs (AMD EPYC), summing to 56 min.", "r²SCAN+rVV10 single point with band energies, 3 runs (60 atoms, 24 k-points, spin-polarised): from 2.7 min (bands at 41 k-points) to 5.0 min (bands at 35 k-points) on 16 vCPUs (AMD EPYC), summing to 11 min.", "Together these used 18 vCPU-hours."]}}